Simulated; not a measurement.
{"formula": "Tl2SI6", "space_group": "Fm-3m", "property": "refractive index and optical absorption", "method": {"name": "r²SCAN+rVV10 by independent particles, moved to HSE06's gap, without excitons, local fields, phonons or spin–orbit coupling", "program": "dft", "known_error": "In our tests on 54 crystals with direct gaps over 1.2 eV, it missed the refractive index measured below the gap by 3% on average, while Abbe numbers were about a quarter too high, and absorption near the edge was often only half the measured."}, "notes": ["The onsets share the error of HSE06's gap. In our tests on ten halides of Tl or Pb, HSE06 without spin–orbit coupling missed the measured gap by 0.3 eV on average, either way.", "In our tests on five halides of Tl or Pb, HSE06's gap with the coupling was 0.4 to 1.0 eV narrower than the measured one.", "The remaining notes are on the crystal's structure and ground state.", "The ground state's two gaps alone don't show whether spin–orbit coupling has inverted the bands.", "With spin–orbit coupling a gap in r²SCAN+rVV10 is usually too narrow, unless the bands are inverted, so it needn't be nearer the real one than the gap without."], "caution": "Some of these results are doubtful; see the notes after them.", "values": {"refractive_index_at_long_wavelengths": 3.28, "electronic_permittivity": 10.8, "refractive_index_at_589_nm": 3.44, "abbe_number": null, "onset_of_direct_absorption_at_1_per_μm_eV": 1.15, "onset_above_band_gap_eV": 0.41, "onset_of_direct_absorption_at_10_per_μm_eV": 1.52, "direct_absorption_at_589_nm_per_μm": 28, "efficiency_of_an_ideal_solar_cell_0.5_μm_thick_by_direct_absorption_percent": 17.5}, "structure": {"cell": {"a": 10.955}, "sites": [["Tl", "8c", 0.25, 0.25, 0.25], ["S", "4a", 0, 0, 0], ["I", "24e", 0.2479, 0, 0]], "relaxed_in": "r²SCAN+rVV10", "starting_structure": "a guess, made by putting other elements into a known structure and scaling its cell"}, "ground_state": {"method": "r²SCAN+rVV10", "program": "dft", "energy_above_hull_meV_per_atom": 132, "magnetic_order": "none"}, "notes_on_the_results": {"notes": ["Every transition is moved up by 0.37 eV, which makes the least direct gap 1.15 eV, as in HSE06. The band gap in HSE06 is 0.74 eV, and without phonons nothing is absorbed between the two.", "The transition across r²SCAN+rVV10's least direct gap, at L, is allowed: its Kane energy 2|p|²/m is 2.75 eV, as a mean over polarisations. That is summed over the 2 transitions within about 0.03 eV of the lowest.", "Up to 8 eV, the mean ε₂, smoothed by 0.1 eV, has peaks of 20 at 2.8 eV, 7.9 at 5.6 eV and 4.9 at 7.7 eV.", "Light of 589 nm lies above the direct gap, so the index there is the real part of a complex one, which we haven't tested and which can change fast with the wavelength. The index rises by 0.3634 from 656 to 486 nm, for an Abbe number of 6.7, which doesn't count, since the crystal absorbs at or near those wavelengths.", "Sunlight (AM1.5G) offers 58.3 mA/cm² above the band gap of 0.74 eV, of which a film 500 nm thick on a mirror, with no reflection at its front, absorbs 42.1 by direct transitions. With only the radiative loss of a perfect absorber with that gap, a film's efficiency would be 17.5%. With so indirect a gap a real film also absorbs with a phonon's help, as silicon does, and could be far more efficient.", "Spin–orbit coupling, which is left out, narrows the least direct gap by 0.23 eV, and may move the onsets by as much. A solar cell's efficiency could be far from this one.", "The remaining notes are on the crystal's structure and ground state.", "Another structure of this formula, one built by analogy with a form of Tl₂TeI₆, in space group P2_1/c, lies 21 meV per atom below the crystal.", "In r²SCAN+rVV10, a gap as narrow as this crystal's is often half the real one, or less."]}, "run_times": {"this_property": ["HSE06 single point (9 atoms, 4×4×4 k-mesh): 19 s on 16 vCPUs (Intel Xeon).", "r²SCAN+rVV10 single point with independent-particle optics (9 atoms, 5×5×5 k-mesh, 123 bands, k·p interpolation between the k-points): 73 s on 4 vCPUs (Intel Xeon).", "r²SCAN+rVV10 single point with independent-particle optics (9 atoms, 5×5×5 k-mesh, 1 k-point for the optics, 16 empty bands): 24 s on 4 vCPUs (Intel Xeon).", "Together these used 12 vCPU-minutes."]}}